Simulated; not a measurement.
{"formula": "LiYF4", "space_group": "I4_1/a", "property": "relaxed structure and ground state", "method": {"name": "LDA", "program": "dft", "in_general": "The crystal is relaxed with density functional theory in a plane-wave PAW code, using LDA, the local density approximation, with spin. DFT starts from a learned potential's guess (PET-MAD or PET-OMat) where that lies near the starting structure, and from the starting structure too where the guess goes far. A few collinear magnetic orders are tried wherever a moment survives, and the relaxation keeps the starting symmetry unless such an order lowers it. All this is at 0 K, for perfectly ordered crystals, without zero-point energy, spin–orbit coupling, a Hubbard U or long-range dispersion forces.", "caveats": ["Its PAW files were made for PBE, and in tests two programs' LDA formation energies typically differed by 0.01 eV per atom, and by 0.02 in oxides."]}, "structure": {"origin_choice": 2, "cell": {"a": 5.063, "c": 10.541}, "sites": [["Li", "4a", 0, 0.25, 0.125], ["Y", "4b", 0, 0.25, 0.625], ["F", "16f", 0.1631, 0.029, 0.7938]], "relaxed_in": "LDA", "starting_structure": "a measured one from the Crystallography Open Database", "before_relaxation": {"space_group": "I4_1/a", "origin_choice": 2, "cell": {"a": 5.164, "c": 10.741}, "sites": [["Li", "4a", 0, 0.25, 0.125], ["Y", "4b", 0, 0.25, 0.625], ["F", "16f", 0.1645, 0.0317, 0.7937]]}}, "values": {"volume_Å3_per_atom": 11.26, "density_g_per_cm3": 4.22, "formation_energy_eV_per_atom": -4.017, "band_gap_eV": 8.13, "least_direct_gap_eV": 8.15, "magnetic_order": "none"}, "measured": ["Measured at an unlisted temperature: a = 5.164 Å and c = 10.741 Å (Garcia and Ryan, Acta Crystallographica C, 1993; COD 2001129). The relaxed volume is 5.7% smaller. In the measured cell, the relaxed fractional coordinates put every atom within 0.02 Å of its measured place."], "notes_on_the_results": {"notes": ["Relaxed LiYF₄: space group I4_1/a, 12 atoms in the primitive cell, 11.26 Å³ per atom, 4.22 g/cm³", "Neighbours: Li has 4 F at 1.85 Å [LiF₄ tetrahedron, angles 102 to 125°]. Y has 8 F (4 at 2.21 and 4 at 2.26 Å) [YF₈ triangular dodecahedron]. F has 1 Li at 1.85 Å and 2 Y at 2.21 and 2.26 Å. The shortest Li–Y distance is 3.58 Å, Li–Li 3.65 Å and Y–Y 3.65 Å.", "Formation energy: −4.017 eV per atom, from bcc Li (space group Im-3m), hcp Y (space group P6_3/mmc) and F₂ molecules.", "Magnetism: no moments survive from a start with parallel spins.", "Band gap (LDA): 8.13 eV, indirect, from the zone-boundary point k = (0, 0, 1) to Γ. The least direct gap is 8.15 eV, at Γ. Here k is in the reciprocal axes of the conventional cell."]}, "run_times": {"this_calculation": ["LDA single point, 2 runs (12 atoms): 4 s (288 k-points) and 5 s (75 k-points, spin-polarised) on 4 vCPUs (AMD EPYC).", "LDA relaxation (12 atoms, 75 k-points, 5 steps): 9 s on 4 vCPUs (AMD EPYC).", "LDA single point with band energies, 2 runs (12 atoms, 75 k-points): 2 s (bands at 6 k-points) and 6 s (bands at 80 k-points) on 4 vCPUs (AMD EPYC).", "Together these used 1.7 vCPU-minutes."]}}